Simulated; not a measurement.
{"formula": "MgZrZn6", "space_group": "Amm2", "property": "orbital make-up of the electronic states", "method": {"name": "r²SCAN, with Löwdin's projections of the states", "program": "our DFT code", "known_error": "In our tests on 61 crystals, our DFT code and VASP agreed within 0.05 eV on a centre and 1 point on a share nine times in ten, but another choice of orbitals often changes a share by 10 to 60% of itself, and typically moves a centre by 0.1 eV, or by 0.3 for an early metal's d and 0.7 for a metal's p."}, "notes": ["Our DFT code projects the states on free atoms' orbitals, made orthogonal by Löwdin's method, and our own script averages over energy, so counts and shares are approximate.", "A shell's centre is the mean energy of the middle 80% of its filled states, over all its element's atoms, and its marks are the means around their 10% and 90% points. Its count includes its share of the bonds, so a formally empty shell has one too.", "In our tests against measurement (in arXiv:1505.05245 and arXiv:2007.11150), r²SCAN put the d states of Zn and Cd 1.6 to 3.2 eV too high.", "Energies are from the Fermi level, and states are counted down to −17 eV. A shell may have gaps between its marks, so its centre is a mean and needn't be a level. Weight in a distant band can pull a mark far out, and the centre too.", "Densities of states are of both spins, and are converged to about 5%, except beside narrow peaks and in dips. Those at the Fermi level are averaged over about 0.1 eV, so beside a steep edge they take in its tail."], "caution": "Some of these results are doubtful; see the notes after them.", "structure": {"cell": {"a": 4.257, "b": 6.428, "c": 9.339}, "sites": [["Mg", "2a", 0, 0, 0], ["Zr", "2b", 0.5, 0, 0.2546], ["Zn", "2a", 0, 0, 0.4492], ["Zn", "2b", 0.5, 0, 0.8038], ["Zn", "4d", 0, 0.2057, 0.7242], ["Zn", "4e", 0.5, 0.2051, 0.5321]], "relaxed_in": "r²SCAN", "starting_structure": "a calculated one from the Alexandria database"}, "values": {"filled_shells": {"Zr 4d": {"electrons_per_atom": 4.1, "centre_eV": -1.87, "lower_mark_eV": -5.6, "upper_mark_eV": -0.3}, "Zn 3d": {"electrons_per_atom": 10.0, "centre_eV": -7.6, "lower_mark_eV": -8.1, "upper_mark_eV": -7.1}}, "states_at_the_fermi_level_per_eV_per_atom": 0.32, "mean_states_per_eV_per_atom_in_ranges_from_the_fermi_level": {"−1.5 to 0 eV": 0.39, "−0.3 to 0 eV": 0.34, "0 to 0.3 eV": 0.3, "0 to 1.5 eV": 0.31}, "shares_at_the_fermi_level_percent": {"Zr 4d": 47, "Zn 3d": 2, "the rest": 51}, "states_at_the_fermi_level_per_eV_per_atom_of_its_element": {"Zr 4d": 1.22, "Zn 3d": 0.009}}, "ground_state": {"method": "r²SCAN", "program": "our DFT code", "energy_above_hull_meV_per_atom": 57, "magnetic_order": "none"}, "notes_on_the_results": {"notes": ["Within 1.5 eV of the Fermi level the density of states, per eV and atom and averaged over about 0.1 eV, is highest (0.51) at −1.05 eV. Within 1.5 eV of the Fermi level it is lowest (0.26) at +0.65 eV.", "The rest of the states lies in shells that aren't named, such as most elements' outer s, or in no orbital, as between the atoms. At the Fermi level it is so large that the named shells are a poor description. Most metals' empty p shells aren't projected on, so their neighbours' counts and shares take in part of that weight."]}, "run_times": {"this_property": ["Our DFT code, r²SCAN single point with density of states (8 atoms, 392 k-points, 2,704-point k-mesh for the density of states): 29 s on 16 vCPUs (AMD EPYC)."]}}